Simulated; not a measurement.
{"property": "core-level binding energies and their shifts (XPS)", "surface": "bare AlN(10-10)", "species": "SiMe3(NMe2) ((dimethylamino)trimethylsilane), adsorbed whole. Its N is bonded to 1 Al of the surface.", "structure_from": "r²SCAN+rVV10 in our DFT code relaxed it, after a search with a learned potential. It's the lowest structure found in which the adsorbate stays whole, but the search also met a lower product of a reaction. In that functional it lies at -1.91 eV from the clean slab and the free adsorbate.", "series": ["Core levels after adsorption of trimethylsilyl compounds, Me3SiX, on bare AlN(10-10), changing the group X", "Core levels after adsorption of SiMe3(NMe2) on the bare nonpolar faces of hexagonal semiconductors, changing the compound", "Core levels after adsorption of SiMe3(NMe2) on AlN(10-10), changing how the surface is ended"], "slab": "The slab was cut from the bulk crystal, with 4 bilayers and a bare, relaxed back. The lowest 2 are held. Here its cell has 48 Al, 49 N, Si, 5 C and 15 H in all, on 0.93 nm², which makes 1.08 of the added species per nm².", "definition": "A binding energy is the energy that takes one electron out of that atom's core shell, with the other electrons relaxed and the nuclei held, as in the main line of an X-ray photoelectron spectrum (XPS). It counts from the clean face's vacuum level, with the substrate's own lines held where they are on the clean face, as spectra are aligned in practice. A measured spectrum counts from the sample's Fermi level, and so lies several eV lower, so it's the distances between the lines here, the substrate's included, that compare with one. A shift is this line less the other, so that a positive one is a higher binding energy. Its initial-state part is the change in the depth of the shell's Kohn–Sham level without a hole, and its final-state part is the rest, which is negative where the hole is better screened. Satellites, multiplets and vibrations are left out.", "method": "Plane-wave PAW DFT in VASP 6.6.1, in r²SCAN, HSE06 and PBEsol, all on that one structure, with a cutoff of 450 eV, real-space projectors, Gaussian smearing of 0.05 eV, the Γ point, and the Coulomb kernel cut off across the vacuum. The PAW files are Al_GW, N_GW, Si_GW, C and H. Each energy is the difference of two self-consistent total energies, with and without the hole (ΔSCF). The hole is spherical and has no spin, and the rest of the core is frozen. The runs have no spin. The electron leaves the slab. Our own classical correction turns the thin slab, with a hole in every cell, into a thick solid with one hole. It treats the hole as a charge in a layered dielectric (after Komsa and Pasquarello, Phys. Rev. Lett. 110, 095505, 2013), whose permittivity is the slab's own answer to a field in r²SCAN. With a hole the bands' fillings are held, with few or no empty bands, so VASP's warnings of too few bands and of their order are expected. The energy is minimised until a step gains under 3 meV, or for at most 16 steps (twice, if those still gain over 30), in PBEsol from the ground state's orbitals, and then in each other functional from the last one's. That aims at the state which grows out of the ground state, though where the hole pulls an empty level down, electrons can drift into it. Charges are Bader's, from critic2, and count the hole's own. They're only a rough guide to a shift, since a hole makes its atom's basin swell, and the border between two atoms of one element moves easily. So a species' gain of Bader electrons overstates what the hole draws from the slab, most of all where its atom is bonded to the surface. A bond here is a distance within about 0.4 Å of the sum of two covalent radii.", "scale": "The calculation gives only differences, so each functional is made to match one measured line of each element, which no shift depends on: Si 2p3/2 at 107.1 eV in SiH4 gas (our estimate from the 107.3 eV that Ozaki et al., 2016 give for Si 2p, which we take for the doublet's centre); N 1s at 405.52 eV in NH3 gas (as given by Jana and Herbert, 2023); C 1s at 290.84 eV in CH4 gas (as given by Wang and Chong, 2025); Al 2p3/2 at 72.7 eV from the Fermi level in aluminium (as given by Preobrajenski et al., 2021), with HSE06 made to match r²SCAN on AlCl3 gas instead. ", "known_errors": "Our lab check was on OH, water and small molecules on oxides, half of them on TiO₂. r²SCAN missed 14 measured shifts between two lines of one element in one sample by 0.30 eV on average, or 11% of their mean size (HSE06 by 0.31 eV and PBEsol by 0.29 eV), and by 1.1 at most, and had the right sign in 14 of the 14 of 0.2 eV or more. It missed 4 distances between lines of unlike elements by 0.34 eV on average, or 0.16% (HSE06 by 0.26 eV and PBEsol by 0.53 eV), and by 0.5 at most. That met our own marks. It had no case like this one, with such a species on this sort of substrate, so these values' errors may be larger. The scale of Al is set in a metallic crystal, and carries over to other materials less well. On such scales r²SCAN's binding energies of gases were off from measurements by -0.1 to +0.1 eV for Sn, -1.2 to -0.3 eV for Ti, -1.1 to -0.3 eV for Cr, +0.3 to +0.4 eV for Fe and +0.2 to +0.9 eV for Co (at most 0.3%), and no other element was tested. A distance between such a line and another element's has that error too, and shifts between like compounds should be surer. On the molecules by which we chose the PAW files, r²SCAN's shifts differed on average from those of all-electron PySCF, whose whole core relaxes, by 0.18 eV for Si (7%; 6 molecules; 0.11 eV in the final-state part alone), 0.04 eV for N (1%; 8 molecules; 0.02 eV in the final-state part alone), 0.05 eV for C (1%; 10 molecules; 0.03 eV in the final-state part alone) and 0.15 eV for Al (6%; 6 molecules; 0.09 eV in the final-state part alone). In tests on a few insulators and semiconductors, a line moved by 0.03 eV on average and 0.16 at most with the holes twice as far apart, at the same coverage (21 holes, in PBEsol); by 0.03 eV on average and 0.10 at most with a thicker slab (9 holes, in PBEsol); by 0.01 eV on average and 0.08 at most with a finer k-mesh (15 holes, in PBEsol); by 0.03 eV on average and 0.13 at most with a cutoff of 600 eV and exact projectors (9 holes, in r²SCAN). Between our thin slabs of one compound, the distance of the substrate's own lines from each other varies by up to about 0.4 eV (0.7 in SrTiO₃). No shift of a surface species from a free molecule was checked against measurements, and such a one also has the error of the face's vacuum level. The lines are for this coverage, and include the field of the species in the other cells. In three PBEsol tests outside metals, a quarter of the coverage moved a line by 0.14 to 0.37 eV, or 14 to 27% of the species' change to the vacuum level. A line also depends on its structure: bonds 0.02 Å shorter moved one molecule's Hf 4f by 0.22 eV.", "substrate": {"about": "Its own lines are of a hole on one atom near the clean slab's middle, which is only 4 Å under its outermost atoms, moved by their initial-state shifts to the mean of that element's atoms there.", "binding_energy_eV": {"Al 2p3/2": {"r²SCAN": 77.53, "HSE06": 77.4, "PBEsol": 77.48}, "N 1s": {"r²SCAN": 401.11, "HSE06": 401.12, "PBEsol": 401.35}}, "electronic_permittivity_in_the_slab's_middle_in_r²SCAN": 4.4, "change_of_the_vacuum_level_from_the_clean_face's_in_r²SCAN_eV": -1.0}, "lines": [{"line": "Si 2p3/2", "atom": "Si1", "which_is": "Si in SiMe3(NMe2), bonded to 3 C and N", "atoms_like_it_with_itself": 1, "bond_lengths_ang": {"C": [1.86, 1.86, 1.88], "N": [1.86]}, "height_over_the_clean_face's_outermost_heavy_atom_ang": 3.2, "binding_energy_eV": {"r²SCAN": 106.15, "HSE06": 106.17, "PBEsol": 106.08}, "shifts": [{"from": "free SiMe3(NMe2)'s Si bonded to N and 3 C", "eV": {"r²SCAN": 0.29, "HSE06": 0.29, "PBEsol": 0.22}, "initial-state_part_in_r²SCAN_eV": 1.41, "final-state_part_in_r²SCAN_eV": -1.12}], "in_r²SCAN": {"bader_charge_without_and_with_the_hole_e": [2.83, 1.95], "species'_gain_of_bader_electrons_with_the_hole": 0.14, "correction_for_the_hole's_images_already_included_eV": 4.04}}, {"line": "N 1s", "atom": "N2", "which_is": "N in SiMe3(NMe2), bonded to 2 C and Si, and to Al of the surface", "atoms_like_it_with_itself": 1, "bond_lengths_ang": {"C": [1.49, 1.49], "Si": [1.86], "surface Al": [2.06]}, "height_over_the_clean_face's_outermost_heavy_atom_ang": 2.1, "binding_energy_eV": {"r²SCAN": 404.8, "HSE06": 404.85, "PBEsol": 404.87}, "shifts": [{"from": "the substrate's own line", "eV": {"r²SCAN": 3.69, "HSE06": 3.73, "PBEsol": 3.52}, "initial-state_part_in_r²SCAN_eV": 3.08, "final-state_part_in_r²SCAN_eV": 0.61}, {"from": "free SiMe3(NMe2)'s N bonded to 2 C and Si", "eV": {"r²SCAN": 1.06, "HSE06": 1.08, "PBEsol": 0.98}, "initial-state_part_in_r²SCAN_eV": 2.52, "final-state_part_in_r²SCAN_eV": -1.46}], "in_r²SCAN": {"bader_charge_without_and_with_the_hole_e": [-1.56, -1.36], "species'_gain_of_bader_electrons_with_the_hole": 0.15, "correction_for_the_hole's_images_already_included_eV": 3.86}}, {"line": "C 1s", "atom": "C3", "which_is": "C in SiMe3(NMe2), bonded to 3 H and N", "atoms_like_it_with_itself": 2, "bond_lengths_ang": {"H": [1.09, 1.09, 1.09], "N": [1.49]}, "height_over_the_clean_face's_outermost_heavy_atom_ang": 2.5, "binding_energy_eV": {"r²SCAN": 290.95, "HSE06": 290.96, "PBEsol": 290.85}, "shifts": [{"from": "free SiMe3(NMe2)'s C bonded to 3 H and N", "eV": {"r²SCAN": -0.22, "HSE06": -0.21, "PBEsol": -0.3}, "initial-state_part_in_r²SCAN_eV": 1.24, "final-state_part_in_r²SCAN_eV": -1.46}], "in_r²SCAN": {"bader_charge_without_and_with_the_hole_e": [0.24, -0.83], "species'_gain_of_bader_electrons_with_the_hole": 0.14, "range_of_the_like_atoms'_initial-state_shifts_from_this_one_eV": [0.0, 0.12], "correction_for_the_hole's_images_already_included_eV": 3.86}}, {"line": "C 1s", "atom": "C4", "which_is": "C in SiMe3(NMe2), bonded to 3 H and Si", "atoms_like_it_with_itself": 3, "bond_lengths_ang": {"H": [1.09, 1.09, 1.09], "Si": [1.86]}, "height_over_the_clean_face's_outermost_heavy_atom_ang": 2.8, "binding_energy_eV": {"r²SCAN": 289.17, "HSE06": 289.19, "PBEsol": 289.16}, "shifts": [{"from": "free SiMe3(NMe2)'s C bonded to 3 H and Si", "eV": {"r²SCAN": -0.51, "HSE06": -0.51, "PBEsol": -0.58}, "initial-state_part_in_r²SCAN_eV": 0.77, "final-state_part_in_r²SCAN_eV": -1.28}], "in_r²SCAN": {"bader_charge_without_and_with_the_hole_e": [-0.87, -1.41], "species'_gain_of_bader_electrons_with_the_hole": 0.12, "range_of_the_like_atoms'_initial-state_shifts_from_this_one_eV": [-0.01, 0.32], "correction_for_the_hole's_images_already_included_eV": 3.96}}, {"line": "Al 2p3/2", "atom": "Al5", "which_is": "surface Al bonded to 3 N, and to N of the species", "atoms_like_it_with_itself": 1, "bond_lengths_ang": {"N": [1.8, 1.9, 1.9], "species N": [2.06]}, "height_over_the_clean_face's_outermost_heavy_atom_ang": 0.1, "binding_energy_eV": {"r²SCAN": 77.94, "HSE06": 77.85, "PBEsol": 77.84}, "shifts": [{"from": "the substrate's own line", "eV": {"r²SCAN": 0.41, "HSE06": 0.45, "PBEsol": 0.36}, "initial-state_part_in_r²SCAN_eV": 0.32, "final-state_part_in_r²SCAN_eV": 0.09}], "in_r²SCAN": {"bader_charge_without_and_with_the_hole_e": [2.4, 2.65], "correction_for_the_hole's_images_already_included_eV": 3.55}}], "agreement_of_the_functionals": {"shifts_whose_sign_they_agree_on": 6, "shifts_whose_sign_they_disagree_on": 0, "their_mean_span": "0.11 eV, or 10% of the shifts' mean size"}, "clean_face's_top_atoms'_binding_energies_in_r²SCAN_eV": ["N bonded to 3 Al, 0.0 Å deep: 400.17", "Al bonded to 3 N, 0.2 Å deep: 78.31", "Al bonded to 4 N, 0.8 Å deep: 77.14", "N bonded to 4 Al, 0.8 Å deep: 401.69"], "structure": {"about": "In Å, with z along the outward normal. The atoms with lines are numbered, and the rest of the species and the slab's nearest atoms follow.", "cell_ang": [[10.556, 0.0, 0.0], [-4.685, 8.773, 0.0], [0.0, 0.0, 25.0]], "atoms": ["Si1 0.00 0.00 0.00", "N2 0.79 -1.30 -1.07", "C3 0.20 -2.62 -0.70", "C4 0.61 1.73 -0.33", "Al5 0.54 -0.96 -3.09", "H -0.20 2.30 -0.79", "H 0.89 2.20 0.61", "H 1.45 1.79 -1.03", "C -1.85 -0.18 -0.05", "H -2.27 0.71 0.43", "H -2.18 -1.04 0.54", "H -2.26 -0.26 -1.05", "C 0.54 -0.40 1.76", "H 0.36 -1.42 2.08", "H -0.04 0.25 2.42", "H 1.59 -0.16 1.94", "C 2.24 -1.35 -0.73", "H 2.69 -0.37 -0.88", "H 2.75 -2.09 -1.36", "H 2.38 -1.63 0.31", "H -0.87 -2.63 -0.93", "H 0.32 -2.81 0.37", "H 0.70 -3.41 -1.27", "N -0.32 0.62 -3.15", "N -0.47 -2.31 -3.96", "N 2.22 -0.88 -3.97", "N -3.03 -0.87 -3.16", "N 2.06 -3.82 -3.15", "N 2.44 2.04 -3.16", "Al 3.13 -2.54 -3.93", "Al 3.26 0.50 -3.39", "N 4.78 -2.33 -3.15", "Al 0.41 -4.00 -3.92", "Al -2.20 -2.41 -3.39", "Al 0.79 1.82 -3.94", "Al -1.92 0.37 -3.94", "N -0.69 -5.25 -3.14", "Al 1.93 -0.34 -5.80", "Al -0.76 -1.78 -5.80", "Al 2.89 -5.36 -3.38", "N 4.60 -5.26 -4.01", "N 1.07 1.34 -5.80"]}, "run_times": ["the ground state of a slab in VASP, in PBEsol and then r²SCAN and then HSE06, with its answer to a field (118 atoms): 1,027 s on 16 vCPUs (AMD EPYC).", "a core hole of a slab in VASP, in PBEsol and then r²SCAN and then HSE06, 5 runs (118 atoms): 293 to 498 s each on 16 vCPUs (AMD EPYC, Intel Xeon)."]}